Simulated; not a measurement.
{"material": "amorphous SiO₂/largely crystalline HfO₂ with an oxide layer of 75% Sn and 25% La", "family": "dipole layers between amorphous silica and largely crystalline hafnia", "design": {"dopant": "Sn", "codopant": "La", "share": 25}, "added_cations_1e14_per_cm2": {"La": 1.81, "Sn": 5.44}, "method": "Learned potentials made this structure. NEP89 quenched the two films, and PET-MAD relaxed them, and then, with every mass set to 25 u, melted the middle of the stack at 5000 K, held it at 3200 K for 4.5 ps, cooled it to 1400 K in 9 ps and then to 100 K, and relaxed it. r²SCAN at 500 eV (PAW, Γ point, dipole correction) then relaxed it for up to 12 steps, towards 0.12 eV/Å. Atoms tagged 0 stayed where the potentials put them, and those tagged 2 moved as one body. The undoped stacks' and crystalline oxides' values were calculated beforehand in the DFT code, with the same PAW files. A threshold shift is the vacuum step of a blank, which is the same stack with a layer of HfO₂, less this stack's.", "check_against_measurements": "This method missed its check: for six elements, differences between mean shifts were 0.32 V off, where 0.25 was allowed and predicting no change gives 0.44. That supports a large change's direction, and not its size. The other quantities are unchecked. No measured shift was compared for Sn.", "limits": "There is no silicon channel, gate metal or fixed charge, and the layer was put at the interface by hand. The potentials have no explicit long-range electrostatics. PET-MAD's energies favour large dipoles more than r²SCAN's do, so it probably exaggerates differences between layers. The slab's free faces can set its gap. The melt's height is fixed by an assumed volume for each oxide, which the added thickness mostly repeats.", "note": "This is one small glass. Its step scatters from glass to glass by 0.6 to 1.2 V, depending on the layer, so only the mean of many is a prediction. A state's shares are as the DFT code divides it among the atoms, and another division would give other shares.", "zero_of_the_shifts": "The blank only adds HfO₂ to HfO₂, which should shift nothing, yet its vacuum step lies 0.26 ± 0.05 V from that of the stack with no layer, for an unknown cause. So the zero of these shifts is unsure by about that much, and those from the blank were mostly more negative than the measured ones. This layer's mean shift is negative from the blank and positive from the stack with no layer, so the calculation doesn't show which way it moves a threshold.", "threshold_shift_of_all_cells_V": {"mean": -0.218, "standard_error": 0.074, "cells": 124, "mean_from_the_stack_with_no_layer": 0.048}, "r2SCAN": {"vacuum_step_hafnia_less_silica_eV": -0.789, "slab_gap_eV": 3.165, "highest_filled_state_shares": {"O": 0.96, "Si": 0.0, "Hf": 0.04, "Sn": 0.0, "La": 0.0}, "lowest_empty_state_shares": {"O": 0.6, "Si": 0.04, "Hf": 0.02, "Sn": 0.32, "La": 0.02}, "threshold_shift_V": -0.177, "largest_force_left_eV_per_angstrom": 0.263, "dopants": {"La": {"effective_coordination_number": 4.07, "oxygen_bond_angstrom": 2.364, "share_of_its_oxygens_on_Si": 0.56, "share_of_its_oxygens_on_Hf": 0.33}, "Sn": {"effective_coordination_number": 5.19, "oxygen_bond_angstrom": 2.018, "share_of_its_oxygens_on_Si": 0.44, "share_of_its_oxygens_on_Hf": 0.52}}, "Si_O_Si_bridges": 39, "oxygens_on_one_Si": 18, "O_O_bonds": 0}, "HSE06_on_that_structure": {"vacuum_step_hafnia_less_silica_eV": -0.861, "slab_gap_eV": 4.283}, "structure_from_the_learned_potentials": {"cell_angstrom": [10.5, 10.5, 29.0], "elements": "O Si Si Si O O O Si O O O O O O O Si O O Si Si O O Si O O Si O O Si O Si O Si O Si O O O Si O O O O O Si Si O O O Si O O O O Si O O Si O O O O O Si O Si O Si Si Si O O O O Hf O O O Hf Hf O Hf O Hf Hf O O Hf O O O O Hf O O O O Hf Hf O O O Hf O O Hf O O O O Hf O Hf Hf O O Hf Hf Hf O O O O O O O O O Hf O O Hf Hf Hf Hf O O O O Hf O O O O O O O Sn O Sn O O O O O O O O Sn La O La O Sn Sn Sn O", "tags": "00010101100101010011101101110001011110000001000010010101011110101100010112121211111222221212111212222222112122211212121121221211112122121122211111111111111111111111111", "positions_angstrom": [[7.743, 0.365, 5.42], [9.655, 6.299, 8.039], [7.18, 1.645, 6.295], [8.548, 6.25, 10.906], [1.966, 5.513, 5.622], [2.796, 3.92, 9.576], [10.245, 7.582, 7.254], [1.953, 9.361, 10.182], [0.649, 10.324, 10.516], [6.762, 8.245, 5.226], [7.498, 1.3, 7.873], [9.56, 1.934, 9.636], [8.402, 5.485, 7.388], [5.314, 6.257, 15.269], [0.429, 5.288, 7.96], [1.406, 0.674, 15.283], [3.124, 0.401, 6.647], [3.268, 7.054, 7.384], [3.397, 8.934, 14.422], [2.411, 3.53, 11.104], [5.421, 8.544, 10.994], [9.973, 4.476, 5.669], [5.411, 6.922, 10.878], [4.407, 6.34, 11.981], [5.882, 6.712, 7.213], [2.854, 3.984, 18.336], [9.229, 6.97, 12.142], [7.443, 10.219, 10.001], [1.796, 0.036, 7.516], [5.55, 1.588, 6.096], [4.544, 6.226, 7.971], [1.76, 7.944, 10.851], [3.195, 3.532, 8.063], [9.177, 6.785, 9.491], [2.683, 3.35, 15.452], [1.573, 2.294, 14.876], [2.602, 5.326, 19.219], [1.057, 1.199, 8.411], [6.973, 10.341, 8.422], [4.412, 6.795, 5.086], [4.245, 4.676, 7.589], [9.366, 8.758, 5.234], [4.045, 2.17, 8.172], [6.93, 6.404, 10.936], [7.913, 9.271, 5.815], [8.308, 4.665, 5.991], [7.144, 5.593, 5.187], [2.264, 9.379, 8.562], [3.692, 3.021, 12.012], [2.872, 6.86, 5.807], [5.365, 10.351, 8.064], [4.717, 6.496, 9.513], [7.734, 9.245, 7.464], [3.262, 10.144, 10.836], [6.051, 6.814, 5.601], [1.347, 2.294, 10.947], [7.751, 3.126, 5.965], [7.333, 0.169, 11.603], [8.856, 7.439, 19.303], [5.672, 0.498, 11.655], [2.861, 7.414, 14.091], [1.903, 3.441, 7.051], [8.984, 4.67, 10.955], [0.908, 4.65, 6.528], [4.077, 2.637, 15.683], [4.575, 9.753, 11.648], [0.64, 10.018, 6.545], [0.274, 8.526, 6.054], [4.538, 0.976, 7.214], [0.531, 1.345, 9.929], [1.712, 7.989, 5.416], [10.264, 0.653, 15.102], [8.463, 4.146, 20.048], [2.046, 5.739, 22.092], [9.633, 2.323, 19.821], [10.019, 2.244, 21.886], [5.996, 9.188, 18.134], [2.046, 9.239, 22.095], [4.704, 2.106, 19.633], [4.681, 5.948, 19.686], [8.654, 0.386, 19.897], [9.89, 5.637, 19.712], [5.899, 7.49, 20.334], [3.512, 9.238, 23.493], [6.176, 0.495, 22.391], [7.292, 2.246, 22.093], [4.764, 5.744, 21.909], [6.176, 7.493, 22.391], [0.48, 3.952, 20.178], [4.807, 0.492, 23.866], [3.819, 7.091, 17.785], [7.622, 3.995, 23.91], [9.135, 7.457, 17.174], [5.679, 1.598, 17.925], [8.976, 4.777, 14.805], [7.289, 9.244, 22.096], [4.384, 8.912, 15.703], [3.512, 2.238, 23.493], [8.769, 2.243, 23.474], [10.061, 7.493, 23.84], [7.621, 0.496, 23.908], [10.017, 5.742, 21.886], [3.511, 5.738, 23.491], [4.764, 9.244, 21.91], [1.746, 4.778, 11.845], [5.933, 2.033, 15.882], [2.364, 7.488, 23.909], [5.991, 0.485, 20.207], [2.364, 3.988, 23.909], [4.807, 7.49, 23.866], [0.932, 0.488, 22.374], [4.306, 9.444, 13.191], [9.877, 9.205, 19.74], [0.932, 3.988, 22.371], [0.206, 1.998, 18.128], [2.364, 0.488, 23.914], [7.368, 0.31, 18.32], [8.769, 5.742, 23.473], [5.459, 7.642, 16.849], [3.549, 0.239, 19.409], [10.062, 3.99, 23.842], [6.891, 3.744, 16.343], [10.059, 0.493, 23.841], [4.807, 3.992, 23.867], [3.402, 7.72, 20.108], [4.765, 2.245, 21.91], [1.08, 9.218, 18.514], [2.039, 3.883, 16.912], [4.818, 9.184, 19.856], [5.824, 3.936, 20.215], [2.047, 2.237, 22.095], [7.124, 4.222, 18.5], [0.931, 7.489, 22.371], [8.768, 9.242, 23.474], [8.669, 10.01, 14.772], [7.291, 5.744, 22.094], [6.125, 1.814, 13.964], [8.157, 2.34, 18.237], [7.622, 7.493, 23.908], [6.176, 3.994, 22.392], [10.017, 9.243, 21.886], [6.277, 3.324, 10.553], [0.652, 7.363, 20.297], [7.952, 1.644, 11.896], [8.854, 9.414, 17.829], [5.849, 4.508, 13.517], [7.416, 7.022, 16.21], [1.75, 0.722, 18.613], [0.433, 6.516, 17.778], [7.115, 5.305, 15.008], [6.141, 5.986, 18.265], [7.898, 9.82, 12.877], [9.504, 8.398, 15.382], [8.866, 5.156, 17.791], [2.707, 2.567, 19.16], [2.104, 9.973, 14.428], [2.131, 0.568, 16.702], [0.64, 0.568, 20.285], [4.124, 5.752, 13.779], [9.812, 3.362, 16.383], [7.39, 0.459, 16.08], [0.932, 6.713, 12.508], [4.47, 3.977, 18.261], [1.995, 7.367, 18.722], [5.6, 2.756, 12.332], [8.206, 2.987, 10.467], [2.695, 4.652, 14.52]]}, "structure_after_r2SCAN": {"cell_angstrom": [10.5, 10.5, 29.0], "elements": "O Si Si Si O O O Si O O O O O O O Si O O Si Si O O Si O O Si O O Si O Si O Si O Si O O O Si O O O O O Si Si O O O Si O O O O Si O O Si O O O O O Si O Si O Si Si Si O O O O Hf O O O Hf Hf O Hf O Hf Hf O O Hf O O O O Hf O O O O Hf Hf O O O Hf O O Hf O O O O Hf O Hf Hf O O Hf Hf Hf O O O O O O O O O Hf O O Hf Hf Hf Hf O O O O Hf O O O O O O O Sn O Sn O O O O O O O O Sn La O La O Sn Sn Sn O", "tags": "00010101100101010011101101110001011110000001000010010101011110101100010112121211111222221212111212222222112122211212121121221211112122121122211111111111111111111111111", "positions_angstrom": [[7.743, 0.365, 5.42], [9.655, 6.299, 8.039], [7.18, 1.645, 6.295], [8.393, 6.136, 10.851], [1.966, 5.513, 5.622], [2.744, 3.878, 9.561], [10.245, 7.582, 7.254], [1.887, 9.374, 10.154], [0.597, 10.343, 10.496], [6.762, 8.245, 5.226], [7.498, 1.3, 7.873], [9.43, 1.847, 9.587], [8.402, 5.485, 7.388], [4.527, 5.576, 15.184], [0.429, 5.288, 7.96], [0.846, 0.091, 15.088], [3.124, 0.401, 6.647], [3.268, 7.054, 7.384], [2.975, 8.501, 14.209], [2.411, 3.35, 11.045], [5.318, 8.427, 10.935], [9.973, 4.476, 5.669], [5.31, 6.8, 10.885], [4.572, 6.312, 12.186], [5.882, 6.712, 7.213], [2.126, 3.238, 18.157], [8.976, 6.896, 12.114], [7.396, 10.116, 9.98], [1.796, 0.036, 7.516], [5.55, 1.588, 6.096], [4.544, 6.226, 7.971], [1.645, 7.932, 10.754], [3.195, 3.532, 8.063], [9.221, 6.692, 9.535], [2.092, 2.718, 15.247], [0.964, 1.69, 14.629], [1.879, 4.607, 19.0], [1.057, 1.199, 8.411], [6.973, 10.341, 8.422], [4.412, 6.795, 5.086], [4.245, 4.676, 7.589], [9.366, 8.758, 5.234], [4.045, 2.17, 8.172], [6.814, 6.255, 10.684], [7.913, 9.271, 5.815], [8.308, 4.665, 5.991], [7.144, 5.593, 5.187], [2.264, 9.379, 8.562], [3.532, 2.465, 11.788], [2.872, 6.86, 5.807], [5.365, 10.351, 8.064], [4.547, 6.395, 9.541], [7.734, 9.245, 7.464], [3.183, 10.098, 10.837], [6.051, 6.814, 5.601], [1.082, 2.427, 10.896], [7.751, 3.126, 5.965], [7.231, -0.056, 11.59], [8.095, 6.732, 19.131], [5.566, 0.286, 11.645], [2.424, 7.017, 13.753], [1.903, 3.441, 7.051], [8.903, 4.571, 10.972], [0.908, 4.65, 6.528], [3.439, 1.876, 15.391], [4.437, 9.562, 11.654], [0.64, 10.018, 6.545], [0.274, 8.526, 6.054], [4.538, 0.976, 7.214], [0.426, 1.343, 9.885], [1.712, 7.989, 5.416], [9.706, -0.008, 15.002], [7.678, 3.419, 19.916], [1.218, 4.995, 21.933], [8.852, 1.599, 19.654], [9.191, 1.5, 21.726], [5.272, 8.476, 18.024], [1.219, 8.495, 21.936], [3.921, 1.36, 19.481], [3.904, 5.216, 19.568], [7.87, -0.331, 19.776], [9.093, 4.904, 19.566], [5.104, 6.756, 20.17], [2.684, 8.494, 23.333], [5.349, -0.249, 22.231], [6.464, 1.502, 21.934], [3.936, 5.0, 21.749], [5.349, 6.749, 22.232], [-0.293, 3.232, 19.999], [3.979, -0.252, 23.706], [3.061, 6.588, 17.685], [6.795, 3.251, 23.75], [8.432, 6.745, 17.045], [4.96, 0.907, 17.799], [8.205, 4.108, 14.705], [6.461, 8.5, 21.936], [3.824, 8.358, 15.562], [2.684, 1.494, 23.333], [7.941, 1.499, 23.314], [9.234, 6.749, 23.681], [6.793, -0.248, 23.749], [9.19, 4.998, 21.726], [2.683, 4.994, 23.331], [3.936, 8.5, 21.75], [2.168, 4.708, 11.923], [5.279, 1.333, 15.764], [1.536, 6.744, 23.75], [5.179, -0.268, 20.063], [1.536, 3.244, 23.749], [3.98, 6.746, 23.706], [0.105, -0.256, 22.214], [4.022, 9.181, 13.151], [9.11, 8.505, 19.582], [0.104, 3.244, 22.211], [-0.557, 1.269, 17.959], [1.536, -0.256, 23.754], [6.604, -0.416, 18.199], [7.941, 4.998, 23.314], [4.724, 6.962, 16.72], [2.762, -0.494, 19.23], [9.235, 3.246, 23.682], [6.114, 3.09, 16.262], [9.232, -0.251, 23.682], [3.98, 3.248, 23.708], [2.594, 6.943, 20.037], [3.937, 1.501, 21.75], [0.316, 8.495, 18.332], [1.37, 3.135, 16.71], [4.002, 8.431, 19.684], [5.028, 3.212, 20.075], [1.219, 1.493, 21.936], [6.332, 3.495, 18.374], [0.104, 6.745, 22.212], [7.94, 8.498, 23.314], [8.107, 9.379, 14.766], [6.463, 5.0, 21.934], [5.937, 1.478, 13.933], [7.402, 1.634, 18.096], [6.794, 6.749, 23.748], [5.349, 3.25, 22.232], [9.19, 8.499, 21.726], [6.22, 3.059, 10.594], [-0.141, 6.64, 20.14], [7.915, 1.379, 11.947], [8.127, 8.725, 17.686], [5.307, 4.062, 13.344], [6.695, 6.388, 16.076], [0.98, -0.004, 18.423], [-0.302, 5.768, 17.627], [6.363, 4.67, 14.983], [5.342, 5.261, 18.11], [7.619, 9.453, 12.792], [8.881, 7.722, 15.301], [8.094, 4.452, 17.659], [1.934, 1.842, 19.005], [1.629, 9.476, 14.176], [1.502, -0.06, 16.533], [-0.137, -0.167, 20.108], [3.529, 5.225, 13.471], [9.119, 2.717, 16.22], [6.709, -0.238, 15.982], [0.664, 6.588, 12.157], [3.735, 3.196, 18.085], [1.225, 6.65, 18.595], [5.415, 2.36, 12.271], [8.143, 2.827, 10.604], [2.218, 4.086, 14.457]]}, "run_times": ["melt and quench of 2 cells with the learned potential PET-MAD, 64 runs (167 atoms): 2,199 to 6,487 s each on 4 vCPUs (AMD EPYC, Intel Xeon).", "r²SCAN relaxation, 127 runs (167 atoms): 126 to 1,233 s each on 16 vCPUs (AMD EPYC, Intel Xeon).", "HSE06 single point, 4 runs (167 atoms): 661 to 1,401 s each on 16 vCPUs (AMD EPYC, Intel Xeon)."]}